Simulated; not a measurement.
{"formula": "BiCoSe", "space_group": "P2_13", "property": "point defect", "of": {"defect": "F on Se's site"}, "method": {"name": "HSE06 supercell at one k-point, with the atoms held where r²SCAN left them after a search in PBEsol, and corrected for its size", "program": "VASP 6.6.1, with our DFT code for the band gap and the permittivities, and pydefect 0.10.1 for the correction"}, "notes": ["Charges from +1 to −1 were calculated, in a supercell of 48 atoms whose images lie 10.6 Å apart. There, at one mean-value k-point, away from Γ, VASP relaxed eleven defect structures with PBEsol, and then, with r²SCAN, the best at each charge that the defect held. A relaxation stops, often at its first step in the second functional, once it is predicted to gain under 4 meV more in the first or 8 meV in the second, and that gain is counted. One that runs out of steps may have up to 50 meV left. The size correction (after Kumagai and Oba) uses a static permittivity of 35, from our DFT code's perturbation theory with r²SCAN. That functional gives this crystal a direct gap of only 0.54 eV, so the permittivity is a rough one, from a coarse k-mesh that avoids the points of high symmetry.", "Only the nearest neighbours are listed, so longer bonds may be left out.", "HSE06 may make the gap of a non-magnetic compound of Co far too wide, as it does pyrite's by over 1 eV, so levels may lie nearer one edge or both than is given.", "The remaining notes are on the crystal's structure and ground state.", "Without spin–orbit coupling, the gap in r²SCAN of a compound of Pb, Bi or Po can be far wider than the real one, as it is in PbTe and Bi₂Te₃.", "With spin–orbit coupling a gap in r²SCAN is usually too narrow, so it needn't be nearer the real one than the gap without.", "r²SCAN puts the magnetic metals Cr, Fe and Co too low in energy beside many of their compounds, so this crystal's energy above the hull may be too high."], "caution": "Some of these results are doubtful; see the notes after them.", "structure": {"cell": {"a": 6.133}, "sites": [["Bi", "4a", 0.3658, 0.3658, 0.3658], ["Co", "4a", 0.0172, 0.0172, 0.0172], ["Se", "4a", 0.6257, 0.6257, 0.6257]], "relaxed_in": "r²SCAN", "starting_structure": "a calculated one from the Alexandria database"}, "values": {"host_band_gap_eV": 0.82, "stable_charges": null, "transition_levels": [{"charges": "+1/0", "above_valence_band_eV": null, "below_conduction_band_eV": null}]}, "ground_state": {"method": "r²SCAN", "program": "our DFT code", "energy_above_hull_meV_per_atom": 115, "magnetic_order": "none"}, "notes_on_the_results": {"notes": ["VASP then ran HSE06 on two of the defect's structures and on the perfect cell, with the atoms held. Those are the states that were stable in r²SCAN or might become so, and the hybrid hasn't tested any other charge. The valence-band top is the perfect cell's highest level, moved by r²SCAN's step from its k-point to the true top, and the gap of 0.8 eV is HSE06's by our DFT code. These values leave out spin–orbit coupling, which narrows the ground state's gap by 0.11 eV.", "In a hybrid, at least one of this crystal's defects came out stable throughout the gap with its spin spread over many atoms. So the host's own atoms probably take moments in any cell that has spin, which then lies far too low beside those that were run without it. No charge or level here is settled.", "As the Fermi level rises through the gap, the defect's charge seems to go from +1 to 0. (+1/0) came out shallow: no deeper state of its electron was found, and a hydrogen-like model with a calculated band mass of 3.2 free-electron masses binds it by roughly 0.036 eV. No negative state was found to be stable in the gap.", "Counting from the valence-band top, the study from r²SCAN's energies, in the same gap, has (+1/0) shallow, about 0.036 eV from the conduction-band bottom by a hydrogen-like model.", "At a charge of +1, it has 2 Co at 2.34 to 2.57 Å and 1 Bi at 2.37 Å, where Se had 3 Co at 2.45 Å and 1 Bi at 2.76 Å (of which 1 Co is now 2.98 Å away), and lies 0.5 Å off the site.", "In HSE06 some of the charge is in a band at a charge of 0, so that state is left out.", "This method can miss carriers that trap themselves on low-spin Co in its oxides, so it may miss one on Co here, and a shallow level may in truth be deep. At a charge of −1 the extra electrons spread widely from each of the search's usual starting structures that settled in PBEsol, whose conduction band lies too low. So four distorted starting structures were relaxed again at a k-point where that band lies 0.12 eV higher. None gave a settled structure with those electrons localised in the gap. A DX centre isn't ruled out.", "These further numbers aren't settled. A state at a charge of 0 isn't counted, since some of the charge is in a band. If it is counted, then by HSE06's own states, at +1 and 0, (+1/0) lies 2.71 eV inside the valence band, and the charge is 0 throughout the gap. A level so far inside a band says little of the defect, since one of its two states is then far from the lowest at its charge. The energy of so spread a hole depends on the cell. At its one k-point, the perfect crystal's highest filled level lies 0.13 eV below the valence-band top, and the hole gains up to 0.14 eV by exchange with itself.", "The remaining notes are on the crystal's structure and ground state.", "Learned potentials relaxed some other structures of this formula and put them higher, and DFT didn't calculate them, so one may still be lower."], "on_the_method": {"known_error": "Twenty donors' levels were 0.13 eV from measured ones on average, but the eight deeper than 0.1 eV were 0.3 off and the worst 1.2."}}, "run_times": {"this_property": ["Our DFT code, HSE06 single point with band energies (12 atoms, 54 k-points, bands at 3 k-points): 2.3 min on 16 vCPUs (Intel Xeon).", "Our DFT code, HSE06 single point (12 atoms, 54 k-points): 58 s on 16 vCPUs (Intel Xeon).", "Our DFT code, r²SCAN single point with band energies (12 atoms, 5×5×5 k-mesh, bands at 4 k-points): 24 s on 4 vCPUs (Intel Xeon).", "Our DFT code, r²SCAN DFPT permittivity and Born charges with their ground state (12 atoms, 32 k-points): 28 min on 4 vCPUs (Intel Xeon).", "Our DFT code, r²SCAN DFPT Γ-point phonons with their ground state (12 atoms, 32 k-points): 23 min on 16 vCPUs (Intel Xeon).", "pydefect, finite-size charge corrections, 10 runs: 2 to 3 s each on 4 vCPUs (AMD EPYC), summing to 26 s.", "Its runs, timed or not, include those on the perfect crystal, and the semilocal search for the defect's structures."]}}